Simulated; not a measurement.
{"formula": "CaSc2Ga6", "space_group": "Immm", "property": "relaxed structure and formation energy", "method": {"name": "r²SCAN", "program": "dft", "known_error": "On alloys and other crystals with few anions or none in our tests, it missed measured formation enthalpies by 0.05 eV per atom and volumes by 1.5% on average. Its competing phases and elements may have used any of our builds. Put on one zero, their energies agreed within 0.13 meV per atom in nine of ten, but about one magnetic run in fifty ended in another state."}, "notes": ["A learned potential took the relaxation's first steps, and DFT finished it. No distortion of lower symmetry was looked for, except any that an order of spins or orbitals brings, so the crystal may be unstable against one.", "The hull is built from a list of measured and predicted phases of these elements, in the same method. Most of those were relaxed by a learned potential and then loosely by DFT, which in a few left the potential's cell as it was.", "In our tests the cohesive energies of 22 transition metals missed by 0.4 eV per atom on average, and a compound carries its elements' errors in proportion.", "The states at the Fermi level are averaged over about 0.1 eV.", "A label such as Ga1 counts that element's sites, in the structure's order.", "The formation energy is relative to fcc Ca, hcp Sc (ferromagnetic in r²SCAN, unlike the real metal; the moments lower that metal by about 40 meV per Sc atom) and α-Ga.", "Our list of phases has no other structure of this formula, so none was compared."], "structure": {"cell": {"a": 4.21, "b": 6.971, "c": 12.438}, "sites": [["Ca", "2a", 0, 0, 0], ["Sc", "4j", 0.5, 0, 0.3783], ["Ga", "4h", 0, 0.1789, 0.5], ["Ga", "8l", 0, 0.3051, 0.3099]], "relaxed_in": "r²SCAN", "before_relaxation": {"source": "a calculated one from the Alexandria database", "space_group": "Immm", "cell": {"a": 4.238, "b": 6.994, "c": 12.584}, "sites": [["Ca", "2a", 0, 0, 0], ["Sc", "4j", 0.5, 0, 0.3785], ["Ga", "4h", 0, 0.1801, 0.5], ["Ga", "8l", 0, 0.3047, 0.3098]]}}, "values": {"formation_energy_eV_per_atom": -0.569, "energy_above_hull_meV_per_atom": 48, "cohesive_energy_eV_per_atom": 3.59, "band_gap_eV": 0.0, "states_at_fermi_level_per_eV_per_atom": 0.23, "unenhanced_sommerfeld_coefficient_mJ_per_K2_per_mol_of_atoms": 0.54, "density_g_per_cm3": 4.99, "volume_Å3_per_atom": 20.28, "magnetic_order": "none", "dimensions_of_bonding": 3, "is_polar": false, "nearest_neighbours_Å": {"Ga–Ga": 2.49, "Sc–Ga": 2.71, "Ca–Ga": 3.07}, "neighbours": {"Ca": "12 Ga (4 at 3.07 and 8 at 3.44 Å)", "Sc": "10 Ga (2 at 2.71, 4 at 2.88 and 4 at 3.11 Å) and 1 Sc at 3.03 Å", "Ga1": "3 Ga (1 at 2.49 and 2 at 2.52 Å), 4 Sc at 2.88 Å and 2 Ca at 3.07 Å", "Ga2": "4 Ga (1 at 2.52, 2 at 2.69 and 1 at 2.72 Å), 3 Sc (1 at 2.71 and 2 at 3.11 Å) and 2 Ca at 3.44 Å"}, "shortest_distances_of_other_pairs_Å": {"Ca–Sc": 3.8}, "lowest_mixture_of_other_formulas": [{"formula": "ScGa2", "space_group": "Imma", "share_of_atoms": 0.667, "formation_energy_eV_per_atom": -0.624, "structure_is_from": "the Materials Project"}, {"formula": "CaGa2", "space_group": "P6_3/mmc", "share_of_atoms": 0.333, "formation_energy_eV_per_atom": -0.601, "structure_is_from": "the Materials Project"}], "energy_above_that_mixture_meV_per_atom": 48}, "notes_on_the_results": {"notes": ["No moments survive from a start with parallel spins.", "Its electrons could fill whole bands, but these overlap the next by at least 0.72 eV."]}, "run_times": {"relaxation_and_ground_state": ["The learned potential PET-MAD, first guess at the structure, which DFT may not use (9 atoms): 9 s on 4 vCPUs (Intel Xeon).", "r²SCAN single point, 4 runs (9 atoms): from 7 s (192 k-points, light settings) to 14 s (480 k-points) on 4 vCPUs (Intel Xeon), summing to 44 s.", "r²SCAN relaxation (9 atoms, 243 k-points, 5 steps): 7 s on 16 vCPUs (Intel Xeon).", "r²SCAN single point with band energies, 2 runs (9 atoms, 240 k-points): 7 s (bands at 192 k-points) and 19 s (bands at 647 k-points) on 16 vCPUs (Intel Xeon).", "r²SCAN single point with band energies, 2 runs (9 atoms, 240 k-points): 10 s (bands at 25 k-points) and 16 s (bands at 24 k-points) on 4 vCPUs (Intel Xeon).", "Together these used 14 vCPU-minutes."]}}